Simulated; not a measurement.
{"material": "Im-3m Nb(100) on R32 Ni₃Se₂(10-11)", "family": "joints between two conductors", "design": {"substrate": "Ni3Se2", "film": "Nb", "fit": 1}, "method": "One abrupt interface between two stoichiometric slabs in vacuum, at 0 K, with the film strained to the substrate. Indices are on the axes of each space group's standard setting. Each crystal was relaxed beforehand in r²SCAN+rVV10 in VASP. The learned potential PET-MAD ranked its faces and endings, and with D3 chose the arrangement, and but for magnetic metals and some other magnets set the film's thinning and inner displacements and each slab's far face, which DFT holds as they are. r²SCAN+rVV10 in our DFT code (PAW, 480 eV, dipole correction) relaxed up to 6 Å on each side of the interface, and the same atoms of each slab alone, for up to three pairs of endings. The values are those of the pair with the highest work of separation less the cost of its two cuts, which is the potential's less what the bare slabs gain in DFT.", "check_against_measurements": {"summary": "The works were compared with published values for 30 pairs. The 6 pairs of solid elements, whose values rest on estimated surface energies, were 0.27 J/m² off (root mean square), but the 24 of a metal on a carbide, nitride or boride, mostly measured as liquid drops and then raised by 28% (the median by which the solid metals' calculated surface energies exceed their liquids' measured surface tensions), were 1.3 J/m² too high on average, and their differences hardly beat predicting none (1.15 against 1.26 J/m²). The work functions of 41 faces, nearly all of elements, were 0.31 eV off, and 0.11 eV too low on average. Works between other compounds, and the distance, are unchecked. About a fifth of the library was added after this comparison: most of its magnets, ordered alloys and semimetals, every crystal of over 24 atoms, and those with Pr, Nd or a noble gas.", "properties": {"work of separation": {"bar": "missed, with an error in a change of 1.18 J/m², against a bar of 0.45 and 1.44 for predicting no change", "least_change_taken_as_resolved": "1.45 J/m²"}, "contact potential": {"bar": "missed, with an error in a change of 0.41 eV, against a bar of 0.30 and 0.82 for predicting no change", "least_change_taken_as_resolved": "0.45 eV"}}}, "warnings": ["Nothing tests how far the two crystals would react in time, or whether this interface could be grown. Other faces, endings or oxygen contents can give very different values."], "caution": "Some of these results are doubtful; see the notes after them.", "substrate": {"formula": "Ni3Se2", "space_group": "R32", "lattice_lengths_A": [5.96, 5.96, 7.173], "face": "(10-11)", "cells_in_the_ending": 1, "outer_planes_before_relaxing": "NiSe, Ni at 1.1 Å, NiSe at 2.1 Å", "on_the_relaxed_bare_face": "each element's outermost atom lies at a depth of 0.0 Å for Se and 0.3 Å for Ni", "bare_work_function_eV": 4.64}, "film": {"formula": "Nb", "space_group": "Im-3m", "lattice_lengths_A": [3.294, 3.294, 3.294], "face": "(100)", "cells_in_the_ending": 1, "outer_planes_before_relaxing": "Nb, Nb at 1.6 Å", "note": "The lattice lengths are the unstrained crystal's, and the bare levels the strained film's.", "bare_work_function_eV": 3.62}, "fit": "8 cells of Nb(100) on 5 of Ni₃Se₂(10-11), with [011] along [11-2-3], in 87.8 Å² and 131 atoms; the film is strained by +1.1% and +0.0% in the plane and −0.5% along its normal", "values": {"work_of_separation_J_per_m2": 3.39, "shortest_distance_across_A": 2.44, "contact_potential_eV": -1.01}, "standard_errors": {}, "definitions": {"work_of_separation_J_per_m2": "The energy to part the interface into two relaxed slabs, with the film still strained.", "shortest_distance_across_A": "The shortest distance between an atom of the substrate and one of the film.", "contact_potential_eV": "The film's work function less the substrate's, on the bare faces that join."}, "search": ["the learned potential PET-MAD, with D3's dispersion, relaxed 32 placings, and has a work of separation of 3.66 J/m² for this one", "Ni₃Se₂ ends, before relaxing and in one cell of its face, in NiSe, Ni at 1.1 Å, NiSe at 2.1 Å"], "other_endings": [], "bonding": "shortest distance across 2.44 Å (Nb–Ni, the film's atom first); contacts within 1.17 times their covalent radii and 0.7 Å of both atoms' shortest: Nb–Ni 33.0 per nm² at 2.44–3.07 Å, Nb–Se 17.1 per nm² at 2.56–2.94 Å", "structure": {"cell_A": [[4.093, 8.379, 0.0], [-8.428, 4.19, 0.0], [0.0, 0.0, 35.84]], "symbols": "Se Ni Ni Ni Se Se Ni Ni Ni Se Se Ni Ni Ni Se Se Ni Ni Ni Se Se Ni Ni Ni Se Se Ni Ni Ni Se Se Ni Ni Ni Se Se Ni Ni Ni Se Se Ni Ni Ni Se Se Ni Ni Ni Se Se Ni Ni Ni Se Se Ni Ni Ni Se Se Ni Ni Ni Se Se Ni Ni Ni Se Se Ni Ni Ni Se Nb Nb Nb Nb Nb Nb Nb Nb Nb Nb Nb Nb Nb Nb Nb Nb Nb Nb Nb Nb Nb Nb Nb Nb Nb Nb Nb Nb Nb Nb Nb Nb Nb Nb Nb Nb Nb Nb Nb Nb Nb Nb Nb Nb Nb Nb Nb Nb Nb Nb Nb Nb Nb Nb Nb Nb", "substrate_atoms": 75, "positions_from_the_learned_potential_A": [[-3.29, 5.05, 6.87], [-0.04, 7.13, 7.18], [-1.19, 5.08, 8.01], [-3.31, 8.35, 9.11], [-1.25, 7.19, 9.13], [-3.22, 5.23, 11.16], [-0.14, 7.29, 11.19], [-1.15, 5.18, 12.23], [-3.29, 8.34, 13.29], [-1.22, 7.23, 13.32], [-3.34, 5.17, 15.4], [-0.09, 7.18, 15.39], [-1.12, 5.13, 16.4], [-2.97, 4.37, 17.87], [-1.75, 7.33, 17.02], [-3.33, 9.24, 6.87], [-4.18, 2.94, 7.18], [-1.23, 9.27, 8.01], [-7.45, 4.16, 9.11], [-5.4, 3.0, 9.13], [-3.27, 9.42, 11.16], [-4.28, 3.1, 11.19], [-1.19, 9.37, 12.23], [-7.4, 4.13, 13.2], [-5.34, 3.05, 13.31], [-3.32, 9.41, 15.36], [-4.29, 3.08, 15.4], [-1.29, 9.57, 16.54], [-3.87, 7.05, 17.97], [-5.71, 2.99, 18.0], [-7.48, 5.05, 6.87], [-4.23, 7.13, 7.18], [-5.38, 5.08, 8.01], [0.93, 4.16, 9.11], [-5.44, 7.19, 9.13], [-7.41, 5.23, 11.16], [-4.33, 7.29, 11.19], [-5.34, 5.18, 12.23], [1.0, 4.19, 13.27], [-5.37, 7.27, 13.34], [-7.23, 5.22, 15.22], [-4.34, 7.3, 15.53], [-5.3, 5.23, 16.69], [-1.68, 0.85, 18.3], [-6.84, 6.17, 18.27], [0.9, 5.05, 6.87], [-4.28, 11.32, 7.18], [-5.42, 9.27, 8.01], [0.88, 8.35, 9.11], [2.93, 7.19, 9.13], [0.97, 5.23, 11.16], [-4.38, 11.48, 11.19], [-5.38, 9.37, 12.23], [0.86, 8.33, 13.26], [2.94, 7.24, 13.26], [1.15, 5.15, 15.59], [-4.27, 11.45, 15.18], [-5.21, 9.27, 16.92], [0.78, 5.15, 18.0], [3.44, 7.37, 17.33], [0.86, 9.24, 6.87], [0.01, 2.94, 7.18], [-1.14, 0.89, 8.01], [-3.26, 4.16, 9.11], [-1.21, 3.0, 9.13], [0.92, 9.42, 11.16], [-0.09, 3.1, 11.19], [-1.1, 0.99, 12.23], [-3.26, 4.15, 13.27], [-1.15, 3.09, 13.29], [0.76, 9.32, 15.36], [0.07, 3.1, 15.25], [-1.06, 0.93, 15.83], [0.07, 8.19, 18.1], [-1.46, 2.86, 17.01], [-7.76, 4.01, 28.97], [-6.73, 6.11, 27.52], [-0.41, 2.97, 25.87], [-6.73, 6.11, 24.21], [-0.44, 2.99, 22.58], [-6.76, 6.14, 21.05], [-0.51, 3.1, 19.33], [-5.71, 8.2, 28.97], [-4.68, 10.3, 27.52], [1.64, 7.16, 25.87], [-4.68, 10.3, 24.21], [1.61, 7.16, 22.58], [-4.64, 10.25, 20.97], [1.77, 7.0, 19.37], [-2.58, 9.25, 28.97], [-5.65, 2.97, 27.52], [-7.75, 4.02, 25.87], [-5.65, 2.97, 24.21], [-7.76, 4.0, 22.6], [-5.69, 2.92, 20.94], [-7.79, 4.01, 19.38], [-3.54, 1.92, 28.97], [-2.52, 4.02, 27.52], [-4.62, 5.07, 25.87], [-2.52, 4.02, 24.21], [-4.62, 5.07, 22.59], [-2.56, 4.04, 20.93], [-4.72, 5.12, 19.41], [-4.63, 5.06, 28.97], [-3.6, 7.16, 27.52], [-5.71, 8.21, 25.87], [-3.6, 7.16, 24.21], [-5.7, 8.21, 22.59], [-3.57, 7.18, 20.91], [-5.69, 8.23, 19.27], [-1.5, 6.11, 28.97], [-0.47, 8.21, 27.52], [-2.58, 9.26, 25.87], [-0.47, 8.21, 24.21], [-2.56, 9.22, 22.54], [-0.49, 8.2, 20.85], [-2.65, 9.13, 19.08], [1.63, 7.15, 28.97], [-1.43, 0.87, 27.52], [-3.54, 1.92, 25.87], [-1.43, 0.88, 24.21], [-3.57, 1.91, 22.53], [-1.47, 0.88, 20.99], [-3.61, 2.03, 19.24], [-0.41, 2.97, 28.97], [0.61, 5.06, 27.52], [-1.49, 6.11, 25.87], [0.61, 5.07, 24.21], [-1.49, 6.13, 22.56], [0.63, 5.06, 20.99], [-1.45, 6.1, 19.24]], "relaxed_positions_A": [[-3.29, 5.05, 6.87], [-0.04, 7.13, 7.18], [-1.19, 5.08, 8.01], [-3.31, 8.35, 9.11], [-1.25, 7.19, 9.13], [-3.22, 5.23, 11.16], [-0.14, 7.29, 11.19], [-1.15, 5.18, 12.23], [-3.28, 8.34, 13.28], [-1.21, 7.23, 13.32], [-3.28, 5.19, 15.38], [-0.08, 7.21, 15.43], [-1.07, 5.16, 16.5], [-2.91, 4.36, 17.97], [-1.76, 7.36, 17.03], [-3.33, 9.24, 6.87], [-4.18, 2.94, 7.18], [-1.23, 9.27, 8.01], [-7.45, 4.16, 9.11], [-5.4, 3.0, 9.13], [-3.27, 9.42, 11.16], [-4.28, 3.1, 11.19], [-1.19, 9.37, 12.23], [-7.4, 4.15, 13.2], [-5.35, 3.05, 13.31], [-3.32, 9.44, 15.34], [-4.27, 3.11, 15.4], [-1.26, 9.59, 16.54], [-3.87, 7.14, 17.98], [-5.65, 3.0, 18.01], [-7.48, 5.05, 6.87], [-4.23, 7.13, 7.18], [-5.38, 5.08, 8.01], [0.93, 4.16, 9.11], [-5.44, 7.19, 9.13], [-7.41, 5.23, 11.16], [-4.33, 7.29, 11.19], [-5.34, 5.18, 12.23], [0.99, 4.2, 13.28], [-5.36, 7.28, 13.34], [-7.21, 5.25, 15.22], [-4.27, 7.32, 15.54], [-5.21, 5.23, 16.73], [-1.67, 0.89, 18.34], [-6.79, 6.23, 18.24], [0.9, 5.05, 6.87], [-4.28, 11.32, 7.18], [-5.42, 9.27, 8.01], [0.88, 8.35, 9.11], [2.93, 7.19, 9.13], [0.97, 5.23, 11.16], [-4.38, 11.48, 11.19], [-5.38, 9.37, 12.23], [0.85, 8.32, 13.25], [2.95, 7.25, 13.27], [1.15, 5.16, 15.6], [-4.23, 11.5, 15.2], [-5.18, 9.26, 16.94], [0.83, 5.2, 18.05], [3.36, 7.41, 17.29], [0.86, 9.24, 6.87], [0.01, 2.94, 7.18], [-1.14, 0.89, 8.01], [-3.26, 4.16, 9.11], [-1.21, 3.0, 9.13], [0.92, 9.42, 11.16], [-0.09, 3.1, 11.19], [-1.1, 0.99, 12.23], [-3.27, 4.15, 13.27], [-1.15, 3.11, 13.3], [0.78, 9.34, 15.34], [0.07, 3.13, 15.28], [-1.03, 0.96, 15.83], [0.03, 8.22, 18.16], [-1.46, 2.87, 17.01], [-7.77, 4.03, 29.01], [-6.75, 6.13, 27.56], [-0.42, 2.99, 25.9], [-6.75, 6.13, 24.25], [-0.43, 3.0, 22.65], [-6.75, 6.15, 21.04], [-0.47, 3.1, 19.36], [-5.73, 8.22, 29.01], [-4.7, 10.32, 27.56], [1.62, 7.18, 25.9], [-4.7, 10.32, 24.25], [1.62, 7.18, 22.6], [-4.64, 10.31, 21.0], [1.76, 7.06, 19.42], [-2.59, 9.27, 29.01], [-5.66, 2.99, 27.56], [-7.77, 4.04, 25.9], [-5.66, 2.99, 24.25], [-7.75, 4.04, 22.66], [-5.68, 2.95, 20.95], [-7.78, 4.03, 19.34], [-3.56, 1.94, 29.01], [-2.53, 4.04, 27.56], [-4.64, 5.09, 25.9], [-2.53, 4.04, 24.25], [-4.64, 5.09, 22.63], [-2.55, 4.07, 20.99], [-4.7, 5.17, 19.44], [-4.64, 5.08, 29.01], [-3.62, 7.18, 27.56], [-5.72, 8.23, 25.9], [-3.62, 7.18, 24.25], [-5.71, 8.22, 22.63], [-3.57, 7.2, 20.96], [-5.68, 8.28, 19.33], [-1.51, 6.13, 29.01], [-0.49, 8.23, 27.56], [-2.59, 9.28, 25.9], [-0.49, 8.23, 24.25], [-2.58, 9.26, 22.61], [-0.48, 8.22, 20.93], [-2.64, 9.18, 19.11], [1.62, 7.18, 29.01], [-1.45, 0.9, 27.56], [-3.55, 1.95, 25.9], [-1.45, 0.9, 24.25], [-3.57, 1.95, 22.59], [-1.44, 0.91, 21.03], [-3.58, 2.05, 19.34], [-0.43, 2.99, 29.01], [0.6, 5.09, 27.56], [-1.51, 6.14, 25.9], [0.6, 5.09, 24.25], [-1.51, 6.14, 22.61], [0.62, 5.1, 21.02], [-1.48, 6.1, 19.27]], "largest_force_eV_per_A": 0.066}, "notes_on_the_results": {"warnings": ["The joined cell has rearranged, moving an atom of Ni in Ni₃Se₂ by 3.0 Å, and another search could end elsewhere.", "The crystals have begun to react or mix, and the values include that. These atoms have lost at least half of their shortest bonds to their own crystal, and are bonded to the other: 1 Se of Ni₃Se₂ (from Ni to Nb) and 1 Ni of Ni₃Se₂ (from Se to Nb)."]}, "run_times": ["structure search with the learned potential PET-MAD and D3 (131 atoms): 270 s on 16 vCPUs (AMD EPYC).", "r²SCAN+rVV10 relaxation of a slab in our DFT code, 3 runs (56 to 131 atoms): 20 to 554 s each on 16 vCPUs (AMD EPYC, Intel Xeon).", "r²SCAN+rVV10 single point of a slab in our DFT code, 3 runs (56 to 131 atoms): 38 to 488 s each on 16 vCPUs (AMD EPYC, Intel Xeon)."]}